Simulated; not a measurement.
{"formula": "C15H13Cl2N3O5", "space_group": "Cc", "property": "electric field gradients and quadrupole couplings", "method": {"name": "r²SCAN+rVV10", "program": "dft", "known_error": "In our tests on 74 crystals, 83 quadrupole couplings of various elements lay typically 10% from the measured ones, and within 25% four times in five, though small ones can be far off."}, "notes": ["The gradients are for atoms at rest. Vzz is the tensor's principal value of largest size. A coupling is the size of eQVzz/h, for the isotope's tabulated quadrupole moment Q (Stone, IAEA, INDC(NDS)-0833, 2021). A site's number counts its element's sites in the structure's order.", "Our tests had no ²H, and no ¹⁴N in a molecule. Where water or a CH₃, NH₃ or NH₄ group turns, a measured coupling is an average, and can be far smaller.", "The remaining notes are on the crystal's structure and ground state.", "In a crystal of molecules, the gap in r²SCAN+rVV10 was typically 35 to 45% narrower than by G₀W₀ in our tests."], "caution": "Some of these results are doubtful; see the notes after them.", "structure": {"cell": {"a": 9.93, "b": 20.905, "c": 7.343, "beta": 91.22}, "sites": [["C", "4a", 0, 0.0125, 0], ["C", "4a", 0.0208, 0.1884, 0.7683], ["C", "4a", 0.0708, 0.4299, 0.7703], ["C", "4a", 0.1792, 0.3561, 0.5647], ["C", "4a", 0.26, 0.1614, 0.3999], ["C", "4a", 0.2689, 0.1071, 0.5081], ["C", "4a", 0.2814, 0.4609, 0.6286], ["C", "4a", 0.2855, 0.2805, 0.3443], ["C", "4a", 0.2897, 0.3414, 0.4514], ["C", "4a", 0.3059, 0.2211, 0.4597], ["C", "4a", 0.3292, 0.1126, 0.6794], ["C", "4a", 0.3688, 0.2237, 0.6311], ["C", "4a", 0.3819, 0.1702, 0.7418], ["C", "4a", 0.391, 0.2835, 0.1965], ["C", "4a", 0.3931, 0.3841, 0.4406], ["H", "4a", 0.0161, 0.007, 0.855], ["H", "4a", 0.0611, 0.2198, 0.8752], ["H", "4a", 0.0635, 0.3921, 0.8714], ["H", "4a", 0.0929, 0.0294, 0.0657], ["H", "4a", 0.0946, 0.1832, 0.6628], ["H", "4a", 0.0912, 0.4756, 0.8348], ["H", "4a", 0.1864, 0.2764, 0.2774], ["H", "4a", 0.2284, 0.0621, 0.4598], ["H", "4a", 0.4064, 0.2695, 0.6801], ["H", "4a", 0.4128, 0.2362, 0.1419], ["H", "4a", 0.432, 0.1729, 0.8741], ["H", "4a", 0.4688, 0.4673, 0.0577], ["H", "4a", 0.477, 0.0679, 0.1909], ["O", "4a", 0.0032, 0.1248, 0.8427], ["O", "4a", 0.0828, 0.3198, 0.5872], ["O", "4a", 0.2211, 0.3112, 0.9832], ["O", "4a", 0.2749, 0.4855, 0.1938], ["O", "4a", 0.4166, 0.3544, 0.949], ["N", "4a", 0.1823, 0.4154, 0.651], ["N", "4a", 0.3378, 0.3205, 0.0306], ["N", "4a", 0.3918, 0.4415, 0.5286], ["Cl", "4a", 0.1869, 0.153, 0.1842], ["Cl", "4a", 0.3368, 0.0459, 0.8193]], "relaxed_in": "r²SCAN+rVV10", "starting_structure": "a measured one from the Crystallography Open Database"}, "values": {"sites": {"C1": {"Vzz_1e21_V_per_m2": 3.99, "asymmetry": 0.23}, "C2": {"Vzz_1e21_V_per_m2": 5.08, "asymmetry": 0.32}, "C3": {"Vzz_1e21_V_per_m2": 3.85, "asymmetry": 0.17}, "C4": {"Vzz_1e21_V_per_m2": 2.81, "asymmetry": 0.97}, "C5": {"Vzz_1e21_V_per_m2": -3.33, "asymmetry": 0.79}, "C6": {"Vzz_1e21_V_per_m2": 1.94, "asymmetry": 0.17}, "C7": {"Vzz_1e21_V_per_m2": 1.91, "asymmetry": 0.97}, "C8": {"Vzz_1e21_V_per_m2": -1.34, "asymmetry": 0.21}, "C9": {"Vzz_1e21_V_per_m2": -0.76, "asymmetry": 0.43}, "C10": {"Vzz_1e21_V_per_m2": 2.07, "asymmetry": 0.44}, "C11": {"Vzz_1e21_V_per_m2": -3.52, "asymmetry": 0.67}, "C12": {"Vzz_1e21_V_per_m2": 2.96, "asymmetry": 0.11}, "C13": {"Vzz_1e21_V_per_m2": 2.73, "asymmetry": 0.35}, "C14": {"Vzz_1e21_V_per_m2": 4.0, "asymmetry": 0.23}, "C15": {"Vzz_1e21_V_per_m2": -2.72, "asymmetry": 0.18}, "H1": {"Vzz_1e21_V_per_m2": 2.82, "asymmetry": 0.08, "isotope": "2H", "quadrupole_coupling_size_MHz": 0.195, "highest_NQR_line_MHz": 0.15}, "H2": {"Vzz_1e21_V_per_m2": 2.6, "asymmetry": 0.07, "isotope": "2H", "quadrupole_coupling_size_MHz": 0.18, "highest_NQR_line_MHz": 0.138}, "H3": {"Vzz_1e21_V_per_m2": 2.76, "asymmetry": 0.08, "isotope": "2H", "quadrupole_coupling_size_MHz": 0.191, "highest_NQR_line_MHz": 0.147}, "H4": {"Vzz_1e21_V_per_m2": 2.73, "asymmetry": 0.08, "isotope": "2H", "quadrupole_coupling_size_MHz": 0.189, "highest_NQR_line_MHz": 0.146}, "H5": {"Vzz_1e21_V_per_m2": 2.78, "asymmetry": 0.08, "isotope": "2H", "quadrupole_coupling_size_MHz": 0.192, "highest_NQR_line_MHz": 0.148}, "H6": {"Vzz_1e21_V_per_m2": 2.81, "asymmetry": 0.07, "isotope": "2H", "quadrupole_coupling_size_MHz": 0.194, "highest_NQR_line_MHz": 0.149}, "H7": {"Vzz_1e21_V_per_m2": 2.63, "asymmetry": 0.03, "isotope": "2H", "quadrupole_coupling_size_MHz": 0.182, "highest_NQR_line_MHz": 0.138}, "H8": {"Vzz_1e21_V_per_m2": 2.91, "asymmetry": 0.07, "isotope": "2H", "quadrupole_coupling_size_MHz": 0.201, "highest_NQR_line_MHz": 0.155}, "H9": {"Vzz_1e21_V_per_m2": 2.79, "asymmetry": 0.07, "isotope": "2H", "quadrupole_coupling_size_MHz": 0.193, "highest_NQR_line_MHz": 0.148}, "H10": {"Vzz_1e21_V_per_m2": 2.54, "asymmetry": 0.08, "isotope": "2H", "quadrupole_coupling_size_MHz": 0.175, "highest_NQR_line_MHz": 0.135}, "H11": {"Vzz_1e21_V_per_m2": 2.71, "asymmetry": 0.07, "isotope": "2H", "quadrupole_coupling_size_MHz": 0.188, "highest_NQR_line_MHz": 0.144}, "H12": {"Vzz_1e21_V_per_m2": 2.73, "asymmetry": 0.06, "isotope": "2H", "quadrupole_coupling_size_MHz": 0.189, "highest_NQR_line_MHz": 0.144}, "H13": {"Vzz_1e21_V_per_m2": 2.77, "asymmetry": 0.08, "isotope": "2H", "quadrupole_coupling_size_MHz": 0.191, "highest_NQR_line_MHz": 0.147}, "O1": {"Vzz_1e21_V_per_m2": 16.6, "asymmetry": 0.65, "isotope": "17O", "quadrupole_coupling_size_MHz": 10.3, "highest_NQR_line_MHz": 2.89}, "O2": {"Vzz_1e21_V_per_m2": -14.4, "asymmetry": 0.4, "isotope": "17O", "quadrupole_coupling_size_MHz": 8.89, "highest_NQR_line_MHz": 2.59}, "O3": {"Vzz_1e21_V_per_m2": -22.4, "asymmetry": 0.56, "isotope": "17O", "quadrupole_coupling_size_MHz": 13.9, "highest_NQR_line_MHz": 3.94}, "O4": {"Vzz_1e21_V_per_m2": -13.6, "asymmetry": 0.47, "isotope": "17O", "quadrupole_coupling_size_MHz": 8.43, "highest_NQR_line_MHz": 2.43}, "O5": {"Vzz_1e21_V_per_m2": -22.5, "asymmetry": 0.56, "isotope": "17O", "quadrupole_coupling_size_MHz": 13.9, "highest_NQR_line_MHz": 3.96}, "N1": {"Vzz_1e21_V_per_m2": -7.4, "asymmetry": 0.14, "isotope": "14N", "quadrupole_coupling_size_MHz": 3.66, "highest_NQR_line_MHz": 2.87}, "N2": {"Vzz_1e21_V_per_m2": -3.07, "asymmetry": 0.14, "isotope": "14N", "quadrupole_coupling_size_MHz": 1.52, "highest_NQR_line_MHz": 1.19}, "N3": {"Vzz_1e21_V_per_m2": -8.46, "asymmetry": 0.05, "isotope": "14N", "quadrupole_coupling_size_MHz": 4.18, "highest_NQR_line_MHz": 3.19}, "Cl1": {"Vzz_1e21_V_per_m2": 34.9, "asymmetry": 0.13, "Vzz_axis": "towards a neighbouring C", "isotope": "35Cl", "quadrupole_coupling_size_MHz": 68.9, "highest_NQR_line_MHz": 34.6}, "Cl2": {"Vzz_1e21_V_per_m2": 35.1, "asymmetry": 0.08, "Vzz_axis": "towards a neighbouring C", "isotope": "35Cl", "quadrupole_coupling_size_MHz": 69.4, "highest_NQR_line_MHz": 34.7}}}, "ground_state": {"method": "r²SCAN+rVV10", "program": "dft", "energy_above_hull_meV_per_atom": 345, "magnetic_order": "none"}, "notes_on_the_results": {"notes": ["By Löwdin's projections, Cl1's p orbital along the axis of Vzz holds 1.27 electrons, and the two across it 1.93 each on average; Cl2's p orbital along the axis of Vzz holds 1.27 electrons, and the two across it 1.94 each on average. These counts move charge from anions to cations, so they compare only between sites with like neighbours, and to about 0.03 electron. In our tests such counts followed large changes of a gradient, but not always those of about 10%.", "Where the asymmetry is near 1, Vzz's sign and axis say little."]}, "run_times": {"this_property": ["r²SCAN+rVV10 single point with electric field gradients (76 atoms, 48 k-points): 44 s on 16 vCPUs (Intel Xeon).", "r²SCAN+rVV10 single point (76 atoms, 48 k-points): 56 s on 16 vCPUs (AMD EPYC).", "Together these used 27 vCPU-minutes."]}}